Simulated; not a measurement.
{"property": "segregation of a dopant, solute or vacancy to a planar fault", "host": "Ti", "host_structure": "hcp", "fault": "I2 stacking fault on (0 0 0 1)", "guest": "Rh on a site of Ti", "series": ["Guests on sites of Ti at the I2 stacking fault on (0 0 0 1) in hcp Ti"], "definition": "A segregation energy is that of the cell with the guest at a site, less that with it at the reference, 10.5 Å from the fault's middle. A negative one means that the fault binds the guest.", "method": "r²SCAN, with plane waves and PAW, in a fixed periodic cell of 120 sites, in which the faults lie 23 Å apart and the guest 10.2 Å from its images. The learned potential PET-MAD, which knows no charge, relaxed 15 starts, with the guest or its neighbours pushed off each site. r²SCAN relaxed every atom, from each ideal site, keeping each start's symmetry. The plane waves faded out smoothly about a cutoff of 450 eV, with Gaussian smearing of 0.2 eV, and energies are taken to zero width. It was relaxed on 3×3×1 k-points, and its energy is on 6×6×2. The DFT code's search for lower electronic states ran on each final structure, on the coarser mesh, and included magnetic ones. PBEsol and RPBE repeated the main sites as single points on r²SCAN's structures, at 360 and 360 eV. The structures were scaled by 0.989 for PBEsol and 1.011 for RPBE, which brings the pure host to that functional's own volume. There is no spin–orbit coupling, and no vibration or temperature. Neighbours are listed out to 3.51 Å, or to 1.22 times the nearest one's distance if that is more.", "known_errors": "No segregation energy has been checked directly. The changes that they imply in an intrinsic fault's energy missed their check against four measured alloys of Cu and Ag, with 5 to 10% of solute: all fell, as measured, but the median error was 75% (8 mJ/m²), and the three of Cu fell too far. Wider or longer cells, or denser k-meshes, moved the energies of ten substitutional solutes in nonmagnetic elemental metals by 0.005 eV (5%) on average, and at most by 0.02. Larger cells weren't tried in compounds. A search with three times the starts and no symmetry changed one of 13 cases drawn at random, none of them an interstitial, by over 0.01 eV. That was Ni in TiN, by 0.06, which can leave its site in several directions. A metal's expansion is an estimate, corrected by the finer mesh's stress and a guessed stiffness, and can differ by 0.05 Å from its relaxed structure's.", "doubts": ["Some of these results are doubtful; see the notes after them."], "segregation_energy_on_the_site_nearest_the_fault's_middle_eV": {"r2SCAN": -0.112, "PBEsol": -0.063, "RPBE": -0.081}, "agreement": "The methods agree on the sign. They span 0.049, or 57% of their mean size.", "lowest_site_near_the_fault": {"height_ang": -3.51, "segregation_energy_eV": {"r2SCAN": -0.205, "PBEsol": -0.201, "RPBE": -0.172}}, "sites": [{"height_ang": -1.17, "segregation_energy_eV": {"r2SCAN": -0.112, "PBEsol": -0.063, "RPBE": -0.081}, "r2SCAN": {"without_the_guest": {"stacking": "cubic", "neighbours_ang": "3 Ti at 2.888, 3 Ti at 2.895, 6 Ti at 2.936"}, "neighbours_ang": "3 Ti at 2.831, 2 Ti at 2.854, 1 Ti at 2.877, 2 Ti at 2.942, 4 Ti at 2.952", "move_off_the_site_ang": 0.01, "moment_muB": -0.01, "segregation_on_the_coarser_mesh_eV": -0.074}}, {"height_ang": -3.51, "segregation_energy_eV": {"r2SCAN": -0.205, "PBEsol": -0.201, "RPBE": -0.172}, "r2SCAN": {"without_the_guest": {"stacking": "hexagonal", "neighbours_ang": "3 Ti at 2.883, 3 Ti at 2.888, 6 Ti at 2.936"}, "neighbours_ang": "2 Ti at 2.675, 1 Ti at 2.689, 2 Ti at 2.921, 1 Ti at 2.930, 4 Ti at 2.960, 2 Ti at 2.966", "move_off_the_site_ang": 0.18, "segregation_on_the_coarser_mesh_eV": -0.193}}, {"height_ang": -5.84, "segregation_energy_eV": {"r2SCAN": -0.035}, "r2SCAN": {"without_the_guest": {"stacking": "hexagonal", "neighbours_ang": "3 Ti at 2.868, 3 Ti at 2.883, 6 Ti at 2.936"}, "neighbours_ang": "2 Ti at 2.794, 1 Ti at 2.802, 3 Ti at 2.808, 6 Ti at 2.943", "move_off_the_site_ang": 0.01, "segregation_on_the_coarser_mesh_eV": -0.035}}, {"height_ang": -8.16, "segregation_energy_eV": {"r2SCAN": 0.005}, "r2SCAN": {"without_the_guest": {"stacking": "hexagonal", "neighbours_ang": "3 Ti at 2.868, 3 Ti at 2.876, 6 Ti at 2.936"}, "neighbours_ang": "3 Ti at 2.799, 3 Ti at 2.806, 6 Ti at 2.939", "move_off_the_site_ang": 0.0, "segregation_on_the_coarser_mesh_eV": 0.007}}, {"height_ang": -10.48, "role": "the reference", "stands_at_eV": 0.0, "r2SCAN": {"without_the_guest": {"stacking": "hexagonal", "neighbours_ang": "3 Ti at 2.871, 3 Ti at 2.876, 6 Ti at 2.936"}, "neighbours_ang": "3 Ti at 2.754, 3 Ti at 2.857, 6 Ti at 2.939", "move_off_the_site_ang": 0.08}}], "change_in_the_fault's_energy_for_each_percent_of_those_sites_mJ_per_m2": {"about": "It's an estimate for dilute guests spread at random, with no segregation. One part sums the energies on the 6 atomic planes of Ti nearest the fault, and is uncertain by about 0.6, from the reference alone. The other is from the fault's own stress, as each per cent changes the lattice by −0.113%, taken as alike along all axes.", "r2SCAN": -16.0, "its_parts": {"from_the_sites": -15.1, "from_the_lattice": -0.9}}, "relaxation_volume_at_the_reference_from_the_cell's_pressure_r2SCAN_ang3": -5.9, "clean_fault_r2SCAN": {"energy_mJ_per_m2": 343, "expansion_along_the_normal_ang": 0.08, "volume_for_each_site_ang3": 17.38}, "perfect_crystal_r2SCAN": {"space_group": "P6_3/mmc (194)", "unstrained_cell_to_which_the_indices_refer": {"a_ang": 2.936, "b_ang": 2.936, "c_ang": 4.639, "alpha": 90.0, "beta": 90.0, "gamma": 120.0}, "bulk_modulus_at_fixed_shape_and_sites_GPa": 117}, "structures_r2SCAN": {"about": "The atoms are those nearest the guest, in Å from it, with z along the fault's normal.", "cell_ang": [[8.808, -5.085, 0.0], [0.0, 10.17, 0.0], [-1.468, -0.848, 23.278]], "at_a_height_of_-1.17_ang": ["Rh 0.000 0.000 0.000", "Ti 1.415 -0.820 -2.311", "Ti -0.003 1.636 -2.311", "Ti -1.419 -0.819 -2.310", "Ti 0.002 -1.679 2.308", "Ti -1.453 0.841 2.308", "Ti 1.466 0.846 2.326", "Ti 1.464 2.552 -0.003", "Ti 2.942 -0.008 -0.003", "Ti -1.483 -2.551 -0.008", "Ti -2.951 -0.009 -0.008", "Ti 1.479 -2.555 -0.008", "Ti -1.473 2.559 -0.008", "Ti 2.977 1.719 -2.344", "Ti -0.002 -3.443 -2.345", "Ti -2.982 1.720 -2.345", "Ti -2.991 -1.727 2.393", "Ti 2.994 -1.728 2.393", "Ti 0.000 3.457 2.393", "Ti -0.002 -0.001 -4.620", "Ti -1.458 -0.842 4.630", "Ti 1.463 -0.845 4.632", "Ti -0.001 1.689 4.632", "Ti -1.477 -4.184 2.347", "Ti -4.362 0.813 2.347", "Ti 1.482 -4.184 2.349", "Ti -2.883 3.375 2.349", "Ti 4.384 -0.866 -2.299", "Ti 1.442 4.230 -2.299", "Ti 2.941 -3.370 -2.300"], "at_the_reference": ["Rh 0.000 0.000 0.000", "Ti 1.435 -0.829 2.199", "Ti -0.001 1.657 2.199", "Ti -1.437 -0.830 2.201", "Ti 1.429 -0.827 -2.331", "Ti -0.001 1.651 -2.331", "Ti -1.433 -0.827 -2.334", "Ti 1.531 2.507 -0.081", "Ti 2.936 0.072 -0.081", "Ti -1.405 -2.579 -0.081", "Ti -2.936 0.072 -0.081", "Ti 1.405 -2.581 -0.081", "Ti -1.533 2.507 -0.081", "Ti 2.977 1.719 2.257", "Ti -0.001 -3.439 2.258", "Ti -2.979 1.718 2.258", "Ti 2.976 1.718 -2.412", "Ti -0.001 -3.438 -2.412", "Ti -2.978 1.718 -2.412", "Ti -0.001 -0.001 4.485", "Ti 0.000 0.000 -4.635", "Ti 2.918 -3.383 2.231", "Ti -1.471 4.219 2.231", "Ti -4.390 -0.837 2.230", "Ti -2.920 -3.383 2.230", "Ti -0.002 5.030 -0.080", "Ti 4.355 -2.516 -0.080", "Ti -4.357 -2.516 -0.080", "Ti 4.386 -0.838 -2.384", "Ti 1.467 4.218 -2.384"]}, "notes_on_the_results": {"doubts": ["r²SCAN gave the host's atoms moments of up to 0.3 μB, though it isn't a magnet. It tends to overstate metals' magnetism."]}, "run_times": ["r²SCAN relaxation of the perfect crystal, in the DFT code (2 atoms): 17 s on 8 vCPUs (AMD EPYC).", "r²SCAN relaxation of a fault, with single points of it and of the perfect crystal, in the DFT code (10 atoms): 127 s on 16 vCPUs (AMD EPYC).", "a search of a guest's sites and forms on the learned potential PET-MAD (120 atoms): 50 s on 16 vCPUs (AMD EPYC).", "r²SCAN runs of the wide cell without a guest, in the DFT code, 2 runs (120 atoms): 94 to 194 s each on 16 vCPUs (AMD EPYC, Intel Xeon).", "r²SCAN relaxation and single point of a guest at one site, in the DFT code, 5 runs (120 atoms): 947 to 4,152 s each on 32 vCPUs (AMD EPYC, AMD EPYC 9755).", "PBEsol search for the perfect crystal's volume, in the DFT code (2 atoms): 5 s on 8 vCPUs (AMD EPYC).", "PBEsol single points on r²SCAN's structures, in the DFT code, 3 runs (120 atoms): 508 to 1,009 s each on 16 vCPUs (AMD EPYC 9755, Intel Xeon 6975P-C).", "RPBE search for the perfect crystal's volume, in the DFT code (2 atoms): 7 s on 8 vCPUs (AMD EPYC).", "RPBE single points on r²SCAN's structures, in the DFT code, 3 runs (120 atoms): 624 to 915 s each on 16 vCPUs (AMD EPYC 9755, Intel Xeon 6975P-C)."]}